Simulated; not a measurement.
{"material": "amorphous SiO₂/largely crystalline HfO₂ with an oxide layer of 50% Ga and 50% Y", "family": "dipole layers between amorphous silica and largely crystalline hafnia", "design": {"dopant": "Ga", "codopant": "Y", "share": 50}, "added_cations_1e14_per_cm2": {"Ga": 3.63, "Y": 3.63}, "method": "Learned potentials made this structure. NEP89 quenched the two films, and PET-MAD relaxed them, and then, with every mass set to 25 u, melted the middle of the stack at 5000 K, held it at 3200 K for 4.5 ps, cooled it to 1400 K in 9 ps and then to 100 K, and relaxed it. r²SCAN at 500 eV (PAW, Γ point, dipole correction) then relaxed it for up to 12 steps, towards 0.12 eV/Å. Atoms tagged 0 stayed where the potentials put them, and those tagged 2 moved as one body. The undoped stacks' and crystalline oxides' values were calculated beforehand in the DFT code, with the same PAW files. A threshold shift is the vacuum step of a blank, which is the same stack with a layer of HfO₂, less this stack's.", "check_against_measurements": "This method missed its check: for six elements, differences between mean shifts were 0.32 V off, where 0.25 was allowed and predicting no change gives 0.44. That supports a large change's direction, and not its size. The other quantities are unchecked. No measured shift was compared for Ga. Measured with Y alone, in other stacks: −0.14 V for 0.1 nm of its oxide, and −0.22 V for 0.7 nm (Zheng et al., IEEE Transactions on Electron Devices, 2022).", "limits": "There is no silicon channel, gate metal or fixed charge, and the layer was put at the interface by hand. The potentials have no explicit long-range electrostatics. PET-MAD's energies favour large dipoles more than r²SCAN's do, so it probably exaggerates differences between layers. The slab's free faces can set its gap. The melt's height is fixed by an assumed volume for each oxide, which the added thickness mostly repeats.", "note": "This is one small glass. Its step scatters from glass to glass by 0.6 to 1.2 V, depending on the layer, so only the mean of many is a prediction. A state's shares are as the DFT code divides it among the atoms, and another division would give other shares.", "zero_of_the_shifts": "The blank only adds HfO₂ to HfO₂, which should shift nothing, yet its vacuum step lies 0.26 ± 0.05 V from that of the stack with no layer, for an unknown cause. So the zero of these shifts is unsure by about that much, and those from the blank were mostly more negative than the measured ones. This layer's mean shift is negative from the blank and positive from the stack with no layer, so the calculation doesn't show which way it moves a threshold.", "threshold_shift_of_all_cells_V": {"mean": -0.249, "standard_error": 0.071, "cells": 126, "mean_from_the_stack_with_no_layer": 0.009}, "r2SCAN": {"vacuum_step_hafnia_less_silica_eV": -1.622, "slab_gap_eV": 4.097, "highest_filled_state_shares": {"O": 0.96, "Si": 0.0, "Hf": 0.03, "Ga": 0.01, "Y": 0.0}, "lowest_empty_state_shares": {"O": 0.51, "Si": 0.01, "Hf": 0.28, "Ga": 0.18, "Y": 0.02}, "threshold_shift_V": 0.332, "largest_force_left_eV_per_angstrom": 0.11, "dopants": {"Ga": {"effective_coordination_number": 4.08, "oxygen_bond_angstrom": 1.883, "share_of_its_oxygens_on_Si": 0.31, "share_of_its_oxygens_on_Hf": 0.88}, "Y": {"effective_coordination_number": 5.31, "oxygen_bond_angstrom": 2.285, "share_of_its_oxygens_on_Si": 0.58, "share_of_its_oxygens_on_Hf": 0.58}}, "Si_O_Si_bridges": 38, "oxygens_on_one_Si": 20, "O_O_bonds": 0}, "structure_from_the_learned_potentials": {"cell_angstrom": [10.5, 10.5, 29.0], "elements": "O Si O Si O O O Si Si Si Si O O O O O O O Si O O O O O O O O Si Si O O O Si Si Si Si O O O O O Si O Si Si O O Si O O O Si Si Si O O Si O O O O O O O O O O Si Si O O Si O O O Hf Hf O O O O Hf Hf O O Hf O O O Hf Hf O Hf O O O O O O Hf Hf Hf O Hf Hf O O O O O O O O O Hf Hf Hf O O O O Hf Hf O O O Hf O O Hf O Hf Hf O Hf O O O O Hf O O O O Ga O Ga Ga Ga O O O O O Y O Y O O Y O O Y O", "tags": "00011100100010000111001100100010110000110000111000011111110011111011111012211122112222122111112111222211121111111112222122222211112121212212222211111111111111111111", "positions_angstrom": [[5.39, 8.342, 5.889], [2.246, 3.444, 5.973], [2.34, 6.485, 7.957], [3.617, 9.037, 10.839], [8.913, 5.399, 10.547], [6.922, 6.375, 13.353], [1.194, 2.421, 5.255], [0.856, 8.887, 6.471], [8.963, 4.126, 9.536], [4.861, 2.137, 6.587], [2.404, 6.354, 6.328], [0.125, 1.775, 7.58], [9.565, 9.583, 10.701], [1.341, 10.381, 6.034], [5.27, 7.155, 8.204], [6.27, 3.005, 6.599], [5.158, 4.375, 8.448], [3.67, 2.886, 10.474], [2.76, 1.487, 10.662], [0.78, 5.535, 11.806], [3.773, 2.955, 5.68], [7.704, 4.504, 8.483], [1.006, 3.647, 20.082], [0.384, 6.152, 14.516], [3.962, 6.274, 5.959], [1.108, 8.76, 8.069], [2.551, 8.044, 10.11], [6.443, 4.4, 7.452], [5.823, 9.786, 6.503], [7.312, 9.922, 5.914], [7.421, 0.433, 10.335], [1.628, 7.661, 5.733], [0.48, 4.993, 13.293], [7.614, 3.812, 19.198], [0.986, 2.712, 8.56], [5.941, 8.342, 9.06], [6.418, 5.698, 6.46], [5.719, 9.681, 8.131], [3.443, 0.085, 10.268], [3.384, 9.092, 12.418], [4.353, 1.982, 8.139], [0.433, 1.247, 6.077], [5.031, 0.62, 6.029], [8.786, 10.09, 6.466], [9.532, 9.153, 12.302], [5.097, 8.52, 10.421], [4.496, 5.226, 12.525], [1.553, 7.498, 8.97], [9.752, 8.802, 6.203], [9.444, 0.815, 5.615], [1.853, 4.984, 5.638], [0.634, 2.546, 16.261], [10.104, 6.364, 11.032], [5.545, 5.579, 13.656], [0.246, 9.681, 13.266], [2.502, 1.57, 12.256], [7.384, 1.944, 10.935], [7.325, 2.099, 12.523], [0.121, 3.906, 9.208], [8.699, 10.322, 8.082], [7.527, 8.392, 9.434], [6.11, 2.629, 10.187], [1.885, 4.309, 13.822], [0.23, 6.949, 9.681], [1.483, 1.747, 9.74], [2.088, 3.343, 7.572], [9.417, 4.56, 13.35], [8.345, 9.825, 9.612], [4.836, 3.014, 9.31], [8.654, 2.741, 10.288], [6.825, 2.737, 16.519], [5.295, 6.881, 6.603], [3.76, 8.462, 18.127], [7.751, 0.403, 23.741], [7.423, 9.153, 21.927], [4.975, 5.386, 19.432], [4.395, 1.836, 19.631], [0.791, 7.544, 20.065], [10.192, 0.408, 23.69], [4.895, 9.159, 21.731], [8.04, 2.262, 18.871], [4.509, 7.937, 16.152], [1.061, 3.903, 22.216], [2.5, 3.902, 23.743], [4.942, 7.408, 23.689], [8.897, 5.653, 23.316], [9.027, 4.278, 19.819], [7.751, 3.903, 23.745], [2.174, 2.153, 21.928], [2.291, 4.107, 18.57], [3.426, 0.966, 16.512], [8.802, 7.415, 19.203], [6.057, 4.701, 16.42], [3.487, 0.156, 19.917], [2.501, 0.402, 23.742], [3.7, 1.752, 14.775], [9.006, 10.379, 18.161], [0.437, 0.46, 20.058], [7.423, 2.154, 21.929], [3.646, 5.652, 23.317], [3.647, 9.151, 23.316], [6.311, 3.904, 22.217], [2.886, 2.167, 18.143], [8.665, 6.377, 14.318], [10.054, 9.214, 19.496], [2.173, 9.153, 21.928], [4.455, 4.458, 17.629], [3.12, 6.046, 19.229], [5.859, 6.796, 17.301], [2.576, 6.782, 16.364], [5.108, 0.952, 17.722], [7.085, 4.99, 18.25], [6.261, 3.746, 20.12], [5.835, 4.047, 14.336], [10.079, 2.258, 19.62], [1.06, 0.403, 22.217], [8.897, 2.154, 23.318], [10.192, 3.908, 23.686], [10.146, 2.16, 21.732], [7.935, 5.162, 15.61], [7.752, 7.403, 23.742], [1.061, 7.403, 22.214], [8.896, 9.153, 23.317], [2.501, 7.402, 23.74], [10.145, 9.162, 21.73], [10.145, 5.662, 21.731], [4.968, 9.354, 19.57], [7.977, 0.361, 15.702], [0.635, 8.883, 17.81], [1.972, 7.383, 18.259], [2.173, 5.652, 21.928], [7.162, 0.844, 17.538], [6.311, 7.403, 22.216], [6.079, 0.533, 20.09], [6.31, 0.402, 22.216], [8.096, 9.513, 12.943], [7.424, 5.652, 21.93], [10.192, 7.408, 23.687], [0.134, 2.54, 17.793], [3.646, 2.152, 23.318], [4.896, 2.159, 21.734], [4.941, 3.907, 23.689], [4.942, 0.405, 23.688], [4.895, 5.662, 21.732], [10.004, 5.938, 19.703], [8.808, 8.178, 15.319], [1.822, 5.414, 15.461], [7.454, 9.365, 14.622], [7.104, 7.549, 18.463], [3.734, 3.768, 19.99], [5.815, 8.956, 15.161], [1.722, 3.829, 16.402], [9.965, 2.64, 15.212], [4.86, 6.187, 15.047], [10.019, 9.92, 16.186], [6.551, 9.309, 18.157], [2.338, 10.362, 13.689], [0.736, 5.66, 18.276], [3.207, 9.617, 15.716], [7.961, 2.931, 14.462], [1.308, 1.04, 16.011], [9.578, 7.445, 12.18], [3.796, 3.257, 13.103], [5.9, 7.338, 19.988]]}, "structure_after_r2SCAN": {"cell_angstrom": [10.5, 10.5, 29.0], "elements": "O Si O Si O O O Si Si Si Si O O O O O O O Si O O O O O O O O Si Si O O O Si Si Si Si O O O O O Si O Si Si O O Si O O O Si Si Si O O Si O O O O O O O O O O Si Si O O Si O O O Hf Hf O O O O Hf Hf O O Hf O O O Hf Hf O Hf O O O O O O Hf Hf Hf O Hf Hf O O O O O O O O O Hf Hf Hf O O O O Hf Hf O O O Hf O O Hf O Hf Hf O Hf O O O O Hf O O O O Ga O Ga Ga Ga O O O O O Y O Y O O Y O O Y O", "tags": "00011100100010000111001100100010110000110000111000011111110011111011111012211122112222122111112111222211121111111112222122222211112121212212222211111111111111111111", "positions_angstrom": [[5.39, 8.342, 5.889], [2.246, 3.444, 5.973], [2.34, 6.485, 7.957], [3.631, 8.971, 10.815], [8.892, 5.356, 10.515], [6.914, 6.142, 13.149], [1.194, 2.421, 5.255], [0.856, 8.887, 6.471], [8.956, 4.088, 9.511], [4.861, 2.137, 6.587], [2.404, 6.354, 6.328], [0.125, 1.775, 7.58], [9.58, 9.527, 10.669], [1.341, 10.381, 6.034], [5.27, 7.155, 8.204], [6.27, 3.005, 6.599], [5.158, 4.375, 8.448], [3.682, 2.781, 10.463], [2.756, 1.387, 10.585], [0.797, 5.463, 11.68], [3.773, 2.955, 5.68], [7.704, 4.504, 8.483], [0.974, 3.267, 19.798], [0.35, 5.9, 14.38], [3.962, 6.274, 5.959], [1.108, 8.76, 8.069], [2.556, 7.981, 10.113], [6.443, 4.4, 7.452], [5.823, 9.786, 6.503], [7.312, 9.922, 5.914], [7.404, 0.373, 10.264], [1.628, 7.661, 5.733], [0.472, 4.794, 13.108], [7.588, 3.471, 18.902], [0.986, 2.712, 8.56], [5.941, 8.342, 9.06], [6.418, 5.698, 6.46], [5.719, 9.681, 8.131], [3.443, -0.007, 10.189], [3.352, 8.999, 12.377], [4.353, 1.982, 8.139], [0.433, 1.247, 6.077], [5.031, 0.62, 6.029], [8.786, 10.09, 6.466], [9.466, 9.03, 12.242], [5.126, 8.488, 10.436], [4.522, 4.964, 12.26], [1.553, 7.498, 8.97], [9.752, 8.802, 6.203], [9.444, 0.815, 5.615], [1.853, 4.984, 5.638], [0.638, 2.232, 15.996], [10.106, 6.301, 10.953], [5.532, 5.346, 13.414], [0.095, 9.545, 13.32], [2.446, 1.417, 12.164], [7.386, 1.877, 10.848], [7.299, 1.949, 12.43], [0.121, 3.906, 9.208], [8.699, 10.322, 8.082], [7.536, 8.351, 9.398], [6.128, 2.611, 10.137], [1.866, 4.084, 13.612], [0.203, 6.943, 9.623], [1.477, 1.708, 9.702], [2.088, 3.343, 7.572], [9.414, 4.348, 13.126], [8.357, 9.772, 9.582], [4.84, 3.006, 9.301], [8.664, 2.68, 10.231], [6.798, 2.461, 16.324], [5.295, 6.881, 6.603], [3.722, 8.139, 17.893], [7.73, 0.018, 23.454], [7.402, 8.768, 21.64], [4.944, 5.037, 19.193], [4.383, 1.505, 19.38], [0.766, 7.175, 19.782], [10.17, 0.023, 23.403], [4.873, 8.775, 21.444], [8.025, 1.918, 18.614], [4.451, 7.656, 15.908], [1.039, 3.518, 21.929], [2.479, 3.517, 23.456], [4.92, 7.023, 23.402], [8.875, 5.268, 23.029], [9.009, 3.934, 19.508], [7.73, 3.518, 23.458], [2.152, 1.768, 21.641], [2.279, 3.78, 18.325], [3.427, 0.656, 16.328], [8.777, 7.056, 18.914], [5.997, 4.425, 16.18], [3.492, -0.184, 19.665], [2.48, 0.017, 23.455], [3.714, 1.491, 14.622], [8.966, 10.041, 17.934], [0.433, 0.082, 19.777], [7.402, 1.77, 21.642], [3.624, 5.268, 23.03], [3.625, 8.767, 23.029], [6.289, 3.52, 21.93], [2.848, 1.828, 17.927], [8.635, 6.106, 14.137], [10.022, 8.859, 19.204], [2.152, 8.768, 21.641], [4.412, 4.112, 17.381], [3.101, 5.71, 18.96], [5.813, 6.477, 17.02], [2.56, 6.462, 16.147], [5.106, 0.63, 17.491], [7.029, 4.698, 18.024], [6.238, 3.35, 19.826], [5.809, 3.82, 14.129], [10.061, 1.874, 19.334], [1.038, 0.018, 21.93], [8.876, 1.769, 23.031], [10.17, 3.524, 23.399], [10.124, 1.775, 21.445], [7.915, 4.879, 15.416], [7.73, 7.018, 23.455], [1.04, 7.018, 21.927], [8.875, 8.768, 23.03], [2.479, 7.017, 23.453], [10.124, 8.778, 21.444], [10.123, 5.277, 21.444], [4.956, 9.005, 19.305], [7.972, 0.1, 15.486], [0.594, 8.54, 17.52], [1.952, 7.064, 18.007], [2.152, 5.267, 21.641], [7.151, 0.503, 17.318], [6.289, 7.018, 21.929], [6.084, 0.17, 19.81], [6.289, 0.018, 21.929], [7.982, 9.349, 12.763], [7.402, 5.268, 21.643], [10.171, 7.023, 23.4], [0.072, 2.171, 17.497], [3.625, 1.767, 23.031], [4.874, 1.774, 21.447], [4.92, 3.522, 23.402], [4.92, 0.02, 23.401], [4.873, 5.277, 21.446], [9.977, 5.578, 19.39], [8.707, 7.91, 15.114], [1.779, 5.102, 15.282], [7.366, 9.119, 14.428], [7.076, 7.186, 18.182], [3.706, 3.433, 19.759], [5.739, 8.738, 14.975], [1.734, 3.489, 16.173], [10.024, 2.38, 14.902], [4.793, 5.949, 14.769], [10.002, 9.599, 15.883], [6.523, 8.95, 17.883], [2.242, 10.241, 13.601], [0.717, 5.311, 17.974], [3.14, 9.325, 15.526], [7.971, 2.67, 14.334], [1.305, 0.734, 15.747], [9.577, 7.343, 12.122], [3.806, 3.044, 12.968], [5.886, 6.974, 19.716]]}, "run_times": ["melt and quench of 2 cells with the learned potential PET-MAD, 64 runs (164 atoms): 1,965 to 5,488 s each on 4 vCPUs (AMD EPYC, Intel Xeon).", "r²SCAN relaxation, 127 runs (164 atoms): 103 to 983 s each on 16 vCPUs (AMD EPYC, Intel Xeon).", "HSE06 single point, 4 runs (164 atoms): 441 to 606 s each on 16 vCPUs (AMD EPYC)."]}